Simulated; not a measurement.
{"material": "amorphous Si₇₄P₂₆ oxide", "nominal_atomic_percent": {"O": 68.05, "P": 8.31, "Si": 23.64}, "how_its_cells_were_made": "The learned potential PET-MAD-S 1.6 cooled 6 melts of about 98 atoms (starting temperature 4300 to 4500 K) at 95 to 99 K/ps, with its pressure corrected to DFT's, to 45% of their starting temperature, and then to 300 K in a few ps. VASP, in r²SCAN+rVV10 without spin, then relaxed each glass's atoms and volume at 0 K. Springs kept the hot anions from pairing. So fast a quench leaves more disorder than a real glass has, and the composition may really crystallise or unmix.", "cell": "Number 5 of 6. One cell's values scatter about the glass's.", "atoms_in_the_cell": {"O": 66, "P": 8, "Si": 23}, "structure": {"method": "A learned potential's quench, last relaxed in r²SCAN+rVV10 by our DFT code.", "cubic_cell_side_angstrom": 11.281, "positions_angstrom": {"O": [[11.06, 1.25, 4.71], [2.65, 9.87, 10.63], [10.53, 8.78, 3.98], [5.15, 5.78, 9.85], [0.69, 7.61, 10.88], [10.38, 4.22, 7.59], [10.2, 4.63, 10.17], [6.61, 2.86, 4.8], [3.53, 8.37, 2.11], [3.83, 10.31, 3.86], [4.61, 4.33, 0.61], [6.53, 8.06, 4.21], [7.75, 4.22, 7.57], [6.34, 5.64, 2.15], [0.77, 5.9, 8.87], [1.01, 9.88, 8.74], [10.16, 11.04, 2.8], [3.59, 5.83, 2.43], [9.79, 1.49, 9.6], [4.23, 3.39, 5.39], [3.63, 10.9, 1.29], [1.81, 11.0, 6.53], [8.73, 8.12, 5.69], [5.24, 4.84, 7.28], [4.98, 3.61, 3.01], [6.81, 7.51, 10.77], [6.36, 10.65, 4.54], [2.72, 5.86, 10.67], [8.2, 9.45, 2.82], [10.89, 0.52, 7.66], [10.7, 1.64, 0.76], [2.52, 7.94, 9.05], [8.61, 10.87, 8.32], [1.38, 3.23, 0.66], [10.26, 8.56, 1.41], [5.95, 0.62, 10.63], [2.91, 6.23, 6.64], [2.94, 1.47, 8.16], [3.62, 3.56, 9.62], [1.53, 0.89, 1.86], [8.54, 3.05, 0.06], [8.45, 6.43, 3.57], [6.9, 6.59, 8.37], [8.86, 5.49, 1.1], [9.06, 3.59, 5.38], [6.46, 1.28, 1.87], [8.66, 1.45, 3.84], [8.3, 0.52, 0.33], [4.45, 5.84, 5.04], [5.76, 9.67, 2.18], [1.24, 7.18, 2.09], [4.42, 0.19, 6.27], [4.74, 1.41, 4.03], [1.17, 9.73, 1.27], [10.97, 9.32, 6.57], [8.92, 1.93, 7.36], [1.52, 0.81, 10.87], [2.77, 3.9, 7.17], [1.04, 3.25, 9.02], [7.51, 5.1, 10.21], [7.15, 6.03, 5.81], [3.47, 10.14, 8.31], [2.52, 7.29, 4.36], [8.12, 3.87, 2.93], [4.23, 8.34, 5.92], [9.29, 10.73, 5.14]], "P": [[6.77, 0.82, 0.53], [5.13, 2.84, 4.32], [9.92, 0.54, 4.15], [9.45, 0.77, 8.24], [3.59, 7.08, 5.51], [1.01, 1.82, 0.74], [2.43, 9.47, 9.22], [6.6, 6.36, 9.89]], "Si": [[0.49, 10.51, 7.3], [2.58, 3.03, 8.49], [11.26, 4.48, 8.93], [9.07, 3.52, 6.99], [1.66, 6.77, 9.89], [4.15, 9.83, 2.34], [3.19, 0.15, 7.29], [9.88, 9.2, 5.4], [9.37, 1.69, 11.15], [3.98, 4.85, 10.5], [7.71, 7.16, 4.83], [8.83, 4.62, 11.02], [9.8, 9.43, 2.68], [8.16, 2.94, 4.22], [4.88, 4.94, 2.07], [2.11, 10.94, 0.7], [2.71, 7.14, 2.74], [6.73, 9.48, 3.45], [3.88, 4.8, 6.36], [0.55, 8.26, 1.08], [4.84, 11.19, 4.74], [7.93, 5.41, 2.43], [6.72, 5.42, 7.23]]}}, "density": {"method": "The volume that VASP's r²SCAN+rVV10 gave after the learned potential's quench.", "known_error": "It was 4% from the measured density (root mean square) in 45 oxide glasses and dense films.", "g_per_cm3": 2.26}, "thermal_conductivity": {"method": "Calculated by the harmonic theory of Allen and Feldman, in r²SCAN+rVV10 without spin, by our plane-wave PAW DFT code. That relaxed the cell's atoms again at its volume, to 0.003 eV/Å, and found its force constants by perturbation theory, at 500 eV and Γ. They were interpolated to 4×4×4 wavevectors, with the long-ranged forces of the Born charges. A mode's diffusivity sums its couplings to the others by the heat flux, and we gave that sum's delta function a Gaussian's standard deviation of 1.6 meV, which is four spacings of the lower half of the modes. The modes have Bose–Einstein statistics, and the structure is frozen at every temperature. Anharmonicity, the long free paths of sound waves, any electrons' heat and a film's interfaces are left out.", "known_error": "It usually reads low, and it failed its check on films. For about 55 bulk oxide glasses at room temperature, it gave a median 0.8 of the measured value, and 0.65 to 1.1 for eight in ten. About a quarter of those were measured as diffusivities, which we multiplied by our own heat capacities. For 19 oxide and nitride films the median was 0.8 too, but that range was 0.5 to 1.6, and it predicted the changes between one laboratory's films no better than assuming none. In–Zn and In–Ga–Zn oxides read 0.45 to 0.75, and no oxide of Hf or Zr could be checked. Other temperatures are nearly unchecked, and the cold values can be much lower still, as Si₃N₄'s was at 100 K.", "at_300_k_w_per_m_k": 0.723, "along_x_y_and_z_at_300_k_w_per_m_k": [0.689, 0.756, 0.723], "by_temperature_w_per_m_k": {"100 K": 0.348, "150 K": 0.489, "200 K": 0.591, "250 K": 0.666, "300 K": 0.723, "400 K": 0.802, "500 K": 0.853, "600 K": 0.886}}, "dielectric_response": {"method": "Perturbation theory in r²SCAN+rVV10 by our DFT code, on a shifted 2×2×2 mesh, with the ions' part from the harmonic modes at Γ. One soft mode can dominate that part in a cell.", "known_error": "These weren't themselves checked against measurements. In 356 oxide cells both constants were a median 2% above those of a method in VASP, whose static constant erred by about 25% against measured oxides. That one was 1.6 to 1.8 times too high for five of nine films with much La or Zr, and only 0.4 to 0.6 of the four highest measured constants, those of Nb₂O₅, SrTa₂O₆, LaLuO₃ and a bismuth borate.", "electronic_dielectric_constant": 2.16, "static_dielectric_constant": 3.95, "mean_born_charges_e": {"O": -1.53, "P": 3.18, "Si": 3.28}}, "run_times": ["r²SCAN+rVV10 relaxation, perturbation theory with a field and Allen–Feldman sums in our DFT code (97 atoms): 372 s on 16 vCPUs (AMD EPYC)."]}